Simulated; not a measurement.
{"formula": "P", "space_group": "Cmce", "property": "point defect", "of": {"defect": "P vacancy"}, "method": {"name": "r²SCAN+rVV10 supercell at one k-point, searched from several starting structures in PBEsol, corrected for its size, and set against HSE06's band edges, with the energies of the states that are stable or nearly so from a larger supercell of 96 atoms", "program": "VASP 6.6.1, with our DFT code for the band edges and the permittivity, and pydefect 0.10.1 for the correction", "known_error": "This sort of defect wasn't checked systematically, but donors' levels deeper than 0.1 eV were 0.4 eV from measured ones on average, and anion vacancies' 0.6 eV; formation energies were 0.5 eV off for Schottky and Frenkel pairs, nearly all in halides, and a like calculation of neutral oxygen vacancies was 0.8 eV off; those tests had no larger supercell and no host whose gap r²SCAN closes."}, "notes": ["Charges from +3 to −3 were calculated, in a supercell of 48 atoms whose images lie 9.9 Å apart. There, at one mean-value k-point, away from Γ, VASP relaxed 20 defect structures with PBEsol, and then, with r²SCAN+rVV10, the best at each charge that the defect held. A relaxation stops, often at its first step in the second functional, once it is predicted to gain under 4 meV more in the first or 8 meV in the second, and that gain is counted. One that runs out of steps may have up to 50 meV left. The size correction (after Kumagai and Oba) uses a static permittivity of 7.0 to 13.4 by axis, from our DFT code's perturbation theory with r²SCAN. That functional gives this crystal next to no gap, so the permittivity is a rough one, from a coarse k-mesh that avoids the points of high symmetry, and with the response to a field in HSE06."], "caution": "Some of these results are doubtful; see the notes after them.", "structure": {"cell": {"a": 3.302, "b": 10.695, "c": 4.467}, "sites": [["P", "8f", 0, 0.0991, 0.0851]], "relaxed_in": "r²SCAN+rVV10", "starting_structure": "a measured one from the Crystallography Open Database"}, "values": {"host_band_gap_eV": 0.4, "stable_charges": [0, -1], "transition_levels": [{"charges": "0/-1", "above_valence_band_eV": 0.02, "below_conduction_band_eV": 0.38, "kind": "shallow acceptor"}], "formation_energy_with_fermi_level_at_valence_band_top_eV": {"0": 1.75, "-1": 1.77, "-2": 2.99}, "formation_energy_with_fermi_level_in_mid_gap_eV": 1.57, "growth_for_these_energies": {"favours_the_defect": "most", "chemical_potentials_from_elements_at_0_K_eV": {"P": 0.0}}}, "ground_state": {"method": "r²SCAN+rVV10", "program": "our DFT code", "energy_above_hull_meV_per_atom": 0, "magnetic_order": "none"}, "notes_on_the_results": {"notes": ["Aligned by the mean electrostatic potential, HSE06's valence-band top lies 0.24 eV below r²SCAN+rVV10's, and its conduction-band bottom 0.16 eV above r²SCAN+rVV10's, whose gap is 0.01 eV with the supercell's settings. Since its bands meet or nearly do, r²SCAN+rVV10's edges needn't be the same states as HSE06's, so whatever rests on them is rough. Unless it is said below, a deep level stays put while those edges move, so its depth changes by that edge's shift.", "With r²SCAN+rVV10, VASP also relaxed the states that are stable or nearly so in a larger supercell, of 96 atoms whose images lie 13.3 Å apart, and corrected them likewise. That changed their energies by −0.06 eV at −1. The results include those changes, while the structures and any other state's energy are the first cell's. Counting from the valence-band top, the first cell alone gave (0/−1) shallow, about 0.023 eV from the valence-band top by a hydrogen-like model.", "The level (0/−1) is shallow: no deeper state of its hole was found by a search that began in PBEsol, and a hydrogen-like model with a calculated band mass of 0.17 free-electron masses binds it by roughly 0.023 eV.", "At a charge of −1, its 3 nearest P (at first 2.21 to 2.25 Å away) move by 0.3 to 0.7 Å inwards.", "These numbers aren't settled, and are only for information. With the Fermi level at the valence-band top, the formation energy came out at 4.06 eV at a charge of −3.", "With the Fermi level at the valence-band top, the formation energy is 2.96 eV at a charge of +1. By these runs that charge is never stable, and in a larger cell the defect may not keep it.", "At a charge of −2, where it isn't stable, the last carriers may be the band's own, which only so small a cell holds near the defect. With so narrow a gap in r²SCAN the bands are far from parabolic, so the band mass is rough, and so is a shallow level's depth.", "The remaining notes are on the crystal's structure and ground state.", "The ground state's bands, in r²SCAN+rVV10, touch or overlap only slightly, and that functional can close a real gap."]}, "run_times": {"this_property": ["Our DFT code, r²SCAN single point, 2 runs (4 atoms): 2 s (144 k-points) and 6 s (2,646 k-points) on 4 vCPUs (AMD EPYC).", "Our DFT code, r²SCAN single point with band energies, 3 runs (4 atoms): from 3 s (576 k-points, bands at 4 k-points) to 6 s (576 k-points, bands at 429 k-points) on 4 vCPUs (AMD EPYC), summing to 12 s.", "Our DFT code, r²SCAN single point with band energies (4 atoms, 576 k-points, bands at 1,475 k-points): 5 s on 16 vCPUs (AMD EPYC).", "Our DFT code, HSE06 single point with band energies, 2 runs (4 atoms, 300 k-points): 18 s (bands at 2 k-points) and 21 s (bands at 4 k-points) on 16 vCPUs (AMD EPYC).", "Our DFT code, r²SCAN DFPT permittivity and Born charges with their ground state, stopped by an error (4 atoms, 135 k-points): 3 s on 16 vCPUs (AMD EPYC).", "Our DFT code, HSE06 DFPT permittivity and Born charges with their ground state (4 atoms, 135 k-points): 2.9 min on 16 vCPUs (AMD EPYC).", "Our DFT code, r²SCAN DFPT Γ-point phonons with their ground state (4 atoms, 135 k-points): 45 s on 4 vCPUs (AMD EPYC).", "pydefect, finite-size charge corrections, 22 runs: 2 to 3 s each on 4 vCPUs (AMD EPYC), summing to 51 s.", "Its runs, timed or not, include those on the perfect crystal, and any on an element, but not those behind its hull of competing phases."]}}